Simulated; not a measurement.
{"formula": "Ca2GeO4", "space_group": "Pnma", "property": "surface energy and band edges", "of": {"face": "(0 1 0)", "termination": "half a plane of Ca, with O at 0.30 Å beneath it as cut"}, "method": {"name": "r²SCAN on a slab, with HSE06 for the band edges that are marked so", "program": "dft", "known_error": "In our tests on ten faces, ionisation energies were on average 0.4 eV off in HSE06 and 0.8 in r²SCAN, and up to 1.1 and 1.7 too low (MgO), and seven faces' affinities 0.3 and 0.4 eV off on average, and up to 0.9 and 1.2; the surface energy is untested."}, "notes": ["The band edges are the crystal's own, and leave out the face's states in the gap.", "The cut leaves half of one plane on each side, and a face that ends in a whole plane can have very different values.", "The cut breaks 16.8 Ca–O (2.33 to 2.40 Å) bonds per nm², for the two new faces together.", "The slab is bare and stoichiometric. A learned potential (PET-OMat) chose its cut and starting positions, from which r²SCAN relaxed it, with its middle held. A reconstruction may have been missed.", "The remaining notes are on the crystal's structure and ground state.", "The gap in r²SCAN is typically 20 to 30% too narrow, by our tests."], "caution": "Some of these results are doubtful; see the notes after them.", "values": {"surface_energy_J_per_m2": 1.15, "ionisation_energy_eV": 5.91, "electron_affinity_eV": 1.59, "ionisation_energy_hse06_eV": 6.68, "electron_affinity_hse06_eV": 1.22, "gap_at_face_eV": 3.51, "filled_surface_states_above_valence_top_eV": 0.54, "empty_surface_states_below_conduction_bottom_eV": 0.27, "tensile_surface_stress_averaged_over_directions_N_per_m": 1.0, "outer_atoms_move_out_from_slab_middle_A": {"Ca": -0.29}}, "structure": {"cell": {"a": 11.388, "b": 6.777, "c": 5.238}, "sites": [["Ca", "4a", 0, 0, 0], ["Ca", "4c", 0.2204, 0.25, 0.4923], ["Ge", "4c", 0.4039, 0.25, 0.9303], ["O", "4c", 0.0462, 0.25, 0.7125], ["O", "4c", 0.4072, 0.25, 0.2633], ["O", "8d", 0.1637, 0.5438, 0.2837]], "relaxed_in": "r²SCAN", "starting_structure": "a measured one from the Crystallography Open Database", "slab": {"atoms": 84, "thickness_A": 20.3, "surface_cell": {"a": 5.24, "b": 11.39, "gamma": 90.0}}}, "ground_state": {"method": "r²SCAN", "program": "dft", "energy_above_hull_meV_per_atom": 0, "magnetic_order": "none"}, "notes_on_the_results": {"notes": ["Relaxing moves O atoms by up to 1.2 Å, so the values are of a face that has rearranged, and may no longer end as it was cut.", "The remaining notes are on the crystal's structure and ground state.", "Learned potentials relaxed some other structures of this formula and put them higher, and DFT didn't calculate them, so one may still be lower."]}, "run_times": {"this_property": ["The learned potential PET-OMat, first guess at the structure, which DFT may not use (28 atoms): 11 s on 4 vCPUs (AMD EPYC).", "The learned potential PET-OMat, screening and relaxations of candidate slabs, 3 runs (at most 128 atoms): from 2.1 min (1 face) to 9.9 min (13 faces) on 16 vCPUs, summing to 15 min.", "r²SCAN relaxation in a fixed cell, 6 runs (cell with vacuum): from 28 s (28 atoms, 12 k-points, 5 steps) to 6.8 min (84 atoms, 8 k-points, 6 steps) on 16 vCPUs (AMD EPYC), summing to 20 min.", "r²SCAN single point, 6 runs: from 9 s (28 atoms, 36 k-points) to 46 s (56 atoms, 3 k-points, cell with vacuum) on 4 vCPUs (AMD EPYC), summing to 2.3 min.", "r²SCAN single point, 6 runs (cell with vacuum): from 23 s (56 atoms, 12 k-points) to 1.7 min (84 atoms, 8 k-points) on 16 vCPUs (AMD EPYC), summing to 5.1 min.", "r²SCAN single point with band energies, 3 runs (cell with vacuum): from 3.1 min (56 atoms, 12 k-points, bands at 22 k-points) to 11 min (84 atoms, 8 k-points, bands at 18 k-points) on 16 vCPUs, summing to 21 min.", "r²SCAN single point with band energies, 2 runs (28 atoms, bands at 1 k-point): 9 s (16 k-points) and 26 s (18 k-points) on 4 vCPUs (AMD EPYC).", "HSE06 single point with band energies (28 atoms, 18 k-points, bands at 1 k-point): 77 s on 16 vCPUs (AMD EPYC).", "HSE06 single point, 3 runs (cell with vacuum): from 2.1 min (28 atoms, 6 k-points) to 19 min (56 atoms, 3 k-points) on 16 vCPUs (AMD EPYC), summing to 32 min.", "Together these used 25 vCPU-hours.", "These runs were for 3 cuts of its faces together."]}}